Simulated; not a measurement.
{"formula": "Y5Co2Cu", "space_group": "I4/mcm", "property": "Bader charges", "method": {"name": "r²SCAN, with Bader's analysis of the density", "program": "our DFT code", "known_error": "In our tests on over 100 crystals, our DFT code's and VASP's mean charges of an element differed by 0.01 e in the median, and by about 0.3 e at most, in perchlorates, where our DFT code's match a calculation with all the electrons."}, "notes": ["Sites are numbered by element in the order of the structure's list, and are given only where an element's atoms differ by 0.05 e or more.", "A Bader charge is not an oxidation state: in a salt it's usually smaller, and in an alloy it also counts how the atoms share the space.", "Our own script averages the atoms' charges, and gives any maximum of the density on a bond between two like atoms of a non-metal or metalloid to those atoms.", "Electrons between the atoms, as in an electride, count as an atom's unless the density has a maximum there.", "The remaining notes are on the crystal's structure and ground state.", "r²SCAN puts the magnetic metals Cr, Fe and Co too low in energy beside many of their compounds, so one that has been made can seem unstable, most of all where that element is among its competing phases.", "r²SCAN can give a metal moments that are too large, or that the real one lacks, and can choose the wrong order."], "caution": "The crystal's structure or ground state is in some doubt; see the notes after the results.", "values": {"mean_charges_e": {"Y": 1.27, "Co": -1.98, "Cu": -2.38}, "charges_of_unlike_sites_e": {"Y1": 1.19, "Y2": 1.29}, "mean_basin_volumes_Å3": {"Y": 19.7, "Co": 26.8, "Cu": 36.0}}, "structure": {"cell": {"a": 7.291, "c": 14.166}, "sites": [["Y", "4c", 0, 0, 0], ["Y", "16l", 0.1736, 0.6736, 0.1411], ["Co", "8h", 0.3922, 0.8922, 0], ["Cu", "4a", 0, 0, 0.25]], "relaxed_in": "r²SCAN", "starting_structure": "a calculated one from the Alexandria database"}, "ground_state": {"method": "r²SCAN", "program": "our DFT code", "energy_above_hull_meV_per_atom": 54, "magnetic_order": "antiferromagnetic"}, "notes_on_the_results": {"notes": ["The remaining notes are on the crystal's structure and ground state.", "In its magnetic order, a distortion strains the crystal by up to 0.4%, which is averaged out in the structure that is given."]}, "run_times": {"this_property": ["Our DFT code, r²SCAN single point with Bader charges (32 atoms, 128 k-points, spin-polarised): 4.5 min on 16 vCPUs (Intel Xeon)."]}}